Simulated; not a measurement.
{"formula": "BiCl", "space_group": "C2/m", "property": "orbital make-up of the electronic states", "method": {"name": "r²SCAN+rVV10, with Löwdin's projections of the states", "program": "our DFT code", "known_error": "In our tests on 61 crystals, our DFT code and VASP agreed within 0.05 eV on a centre and 1 point on a share nine times in ten, but another choice of orbitals often changes a share by 10 to 60% of itself, and typically moves a centre by 0.1 eV, or by 0.3 for an early metal's d and 0.7 for a metal's p."}, "notes": ["Our DFT code projects the states on free atoms' orbitals, made orthogonal by Löwdin's method, and our own script averages over energy, so counts and shares are approximate.", "A shell's centre is the mean energy of the middle 80% of its filled states, over all its element's atoms, and its marks are the means around their 10% and 90% points. Its count includes its share of the bonds, so a formally empty shell has one too.", "Energies are from the valence-band top, and states are counted down to −17 eV. A shell may have gaps between its marks, so its centre is a mean and needn't be a level. Weight in a distant band can pull a mark far out, and the centre too.", "The shares of the highest filled and the lowest empty state are means over any states that are degenerate with them. Those within 0.3 eV can differ, since a flatter band nearby can outweigh that state.", "The rest of the states lies in shells that aren't named, such as most elements' outer s, or in no orbital, as between the atoms.", "These states are calculated without spin–orbit coupling, which would split Bi 6p, and could mix or swap the make-up of the band edges.", "The remaining notes are on the crystal's structure and ground state.", "The ground state's two gaps alone don't show whether spin–orbit coupling has inverted the bands.", "Without spin–orbit coupling, the gap in r²SCAN+rVV10 of a compound of Pb, Bi or Po can be far wider than the real one, as it is in PbTe and Bi₂Te₃.", "With spin–orbit coupling a gap in r²SCAN+rVV10 is usually too narrow, unless the bands are inverted, so it needn't be nearer the real one than the gap without."], "caution": "The crystal's structure or ground state is in some doubt; see the notes after the results.", "values": {"filled_shells": {"Bi 6s": {"electrons_per_atom": 1.9, "centre_eV": -10.46, "lower_mark_eV": -12.3, "upper_mark_eV": -5.5}, "Bi 6p": {"electrons_per_atom": 2.6, "centre_eV": null, "lower_mark_eV": null, "upper_mark_eV": -0.7}, "Cl 3p": {"electrons_per_atom": 5.4, "centre_eV": -3.68, "lower_mark_eV": -5.2, "upper_mark_eV": -2.3}}, "shares_within_0.3_eV_of_the_valence_band_top_percent": {"Bi 6p": 85, "Bi 6s": 8, "Cl 3p": 6, "the rest": 2}, "shares_within_0.3_eV_of_the_conduction_band_bottom_percent": {"Bi 6p": 78, "Cl 3p": 8, "Bi 6s": 4, "the rest": 10}, "shares_of_the_highest_filled_state_percent": {"Bi 6p": 81, "Bi 6s": 12, "Cl 3p": 6, "the rest": 2}, "shares_of_the_lowest_empty_state_percent": {"Bi 6p": 78, "Bi 6s": 6, "Cl 3p": 5, "the rest": 10}}, "structure": {"cell": {"a": 12.751, "b": 4.16, "c": 9.965, "beta": 109.32}, "sites": [["Bi", "4i", 0.1636, 0, 0.4921], ["Bi", "4i", 0.2213, 0, 0.8143], ["Cl", "4i", 0.127, 0, 0.134], ["Cl", "4i", 0.432, 0, 0.233]], "relaxed_in": "r²SCAN+rVV10", "starting_structure": "a guess, made by putting other elements into another crystal's structure, and relaxing or resizing it with learned potentials"}, "ground_state": {"method": "r²SCAN+rVV10", "program": "our DFT code", "energy_above_hull_meV_per_atom": 40, "magnetic_order": "none"}, "notes_on_the_results": {"notes": ["Part of Bi 6p lies far down, among the s bands, which pull its lower mark down to −8.7 eV, and can pull its centre too, which comes out at −2.63 eV, so neither is given as a value.", "The remaining notes are on the crystal's structure and ground state.", "The crystal's relaxation moved far from the starting structure.", "Another structure of this formula, one built by analogy with a form of BiBr, in space group C2/m too but with its atoms arranged differently, lies 8 meV per atom below the crystal."]}, "run_times": {"this_property": ["Our DFT code, r²SCAN+rVV10 single point with density of states (8 atoms, 192 k-points, 1,176-point k-mesh for the density of states): 26 s on 16 vCPUs (Intel Xeon)."]}}